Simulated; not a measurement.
{"formula": "ZnGaON", "space_group": "Pca2_1", "property": "point defect", "of": {"defect": "S on N's site"}, "method": {"name": "r²SCAN supercell at one k-point, searched from several starting structures in PBEsol, relaxed in VASP, given its energies by single points in our DFT code, corrected for its size, and set against HSE06's band edges", "program": "VASP 6.6.1 for the supercells' structures, with our DFT code for their energies, our DFT code for the band edges and the permittivity, and pydefect 0.10.1 for the correction", "known_error": "Twenty donors' levels were 0.15 eV from measured ones on average, but the seven deeper than 0.1 eV were 0.4 off and the worst 1.4; formation energies were 0.5 eV off for Schottky and Frenkel pairs, nearly all in halides, and a like calculation of neutral oxygen vacancies was 0.8 eV off. All those tests but the oxygen vacancies' had VASP's energies for the supercells, and not our DFT code's. The cells weren't relaxed again in our DFT code, which would usually change the energies only slightly."}, "notes": ["Charges from +1 to −1 were calculated, in a supercell of 64 atoms whose images lie 10.0 Å apart. There, at one mean-value k-point, away from Γ, VASP relaxed eleven defect structures with PBEsol, and then, with r²SCAN, the best at each charge that the defect held. A relaxation stops, often at its first step in the second functional, once it is predicted to gain under 4 meV more in the first or 8 meV in the second, and that gain is counted. One that runs out of steps may have up to 50 meV left. The size correction (after Kumagai and Oba) uses a static permittivity of 9.0 to 10.6 by axis.", "The remaining notes are on the crystal's structure and ground state.", "The gap of an oxide of Zn, Cd, In or tetravalent Sn in r²SCAN is often half the real one."], "caution": "Some of these results are doubtful; see the notes after them.", "structure": {"cell": {"a": 5.561, "b": 6.41, "c": 5.206}, "sites": [["Zn", "4a", 0.0792, 0.1336, 0], ["Ga", "4a", 0.0876, 0.6168, 0.0008], ["O", "4a", 0.0735, 0.1325, 0.3904], ["N", "4a", 0.0905, 0.6184, 0.3694]], "relaxed_in": "r²SCAN", "starting_structure": "a calculated one from the Open Quantum Materials Database"}, "values": {"host_band_gap_eV": 2.68, "stable_charges": [1, 0], "transition_levels": [{"charges": "+1/0", "above_valence_band_eV": 2.65, "below_conduction_band_eV": 0.03, "kind": "shallow donor"}], "formation_energy_with_fermi_level_at_valence_band_top_eV": {"+1": -0.52, "0": 2.13}, "formation_energy_with_fermi_level_in_mid_gap_eV": 0.82, "growth_for_these_energies": {"chemical_potentials_from_elements_at_0_K_eV": {"S": -1.96, "N": -0.81}, "in_equilibrium_with": ["elemental Zn", "solid GaN from the Materials Project", "solid ZnO from the Materials Project", "solid ZnS from the Materials Project", "solid ZnGa₂O₄ from the Materials Project"]}}, "ground_state": {"method": "r²SCAN", "program": "our DFT code", "energy_above_hull_meV_per_atom": 10, "magnetic_order": "none"}, "notes_on_the_results": {"notes": ["Aligned by the mean electrostatic potential, HSE06's valence-band top lies 0.64 eV below r²SCAN's, and its conduction-band bottom 0.32 eV above r²SCAN's, whose gap is 1.72 eV with the supercell's settings. Unless it is said below, a deep level stays put while those edges move, so its depth changes by that edge's shift.", "The formation energies and levels are from single points in our DFT code with r²SCAN, at the same k-point, on the structures that VASP relaxed: the perfect cell's and the defect's at charges of +1 and −1. The elements' energies are our DFT code's too, as the chemical potentials are. The structures, the spins, the orbitals that decide which states count and the band masses are VASP's. So are r²SCAN's own gap and band edges above.", "The level (+1/0) is shallow: no deeper state of its electron was found by a search that began in PBEsol, and a hydrogen-like model with a calculated band mass of 0.2 free-electron masses binds it by roughly 0.029 eV.", "At a charge of +1, it has 3 Ga at 2.26 Å and 1 Zn at 2.26 Å, where N had 3 Ga at 1.92 Å and 1 Zn at 1.97 Å.", "By these energies the crystal can't form from N₂ and O₂ at 1000 K and 1 bar (−1.03 eV for N and −1.10 eV for O), so the growth that needs the least of those gases is taken, whether or not it is the best.", "At a charge of −1 the extra electrons spread widely from each of the search's usual starting structures that settled in PBEsol, whose conduction band lies too low. So four distorted starting structures were relaxed again at a k-point where that band lies 0.93 eV higher. The lowest structure that kept those electrons localised was relaxed in r²SCAN at the usual k-point, and kept them there too.", "With the Fermi level at the valence-band top, the formation energy is 8.30 eV at a charge of −1. By these runs that charge is never stable, and in a larger cell the defect may not keep it.", "With the Fermi level less than 0.52 eV above the valence-band top its energy is below zero, so it would form until it had pushed the Fermi level back. The supercell's shape and volume were held, and the strain around this S reaches its images, so the formation energies may be too high or too low.", "Only the nearest neighbours are listed, so longer bonds may be left out. HSE06 often makes so wide a gap too narrow, by a few tenths of an eV or, in the widest, by over 2 eV, so levels may lie further from one edge or both than is given, and one just inside the true gap may be missed. The edges' error also passes into the formation energies of charged states, and of those with a shallow or localised carrier.", "The remaining notes are on the crystal's structure and ground state.", "The crystal lies 10 meV per atom above another structure of this formula, one from our own calculations in space group P3m1."]}, "run_times": {"this_property": ["Our DFT code, r²SCAN single point (16 atoms, 48 k-points): 11 s on 4 vCPUs (AMD EPYC).", "Our DFT code, HSE06 single point (16 atoms, 54 k-points): 50 s on 16 vCPUs (AMD EPYC).", "Our DFT code, r²SCAN single point with band energies (16 atoms, 108 k-points, bands at 4 k-points): 19 s on 4 vCPUs (AMD EPYC).", "Our DFT code, r²SCAN DFPT Γ-point phonons, permittivity and Born charges with their ground state (16 atoms, 96 k-points, further k-points of its own for the field's response): 70 s on 16 vCPUs (AMD EPYC).", "pydefect, finite-size charge corrections, 11 runs: 2 to 3 s each on 4 vCPUs (AMD EPYC), summing to 29 s.", "Our DFT code, r²SCAN single point, 3 runs (64 atoms, 1 k-point): from 23 s to 26 s (both of those: charged cell) on 4 vCPUs (Intel Xeon), summing to 74 s.", "Its runs, timed or not, include those on the perfect crystal, and any on an element, but not those behind its hull of competing phases."]}}